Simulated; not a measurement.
{"formula": "MnCoPtGa", "space_group": "F-43m", "property": "magnetic ground state among collinear orders", "method": {"name": "r²SCAN", "program": "dft", "known_error": "On metals of V to Ni other than oxides and halides in our tests, it told rightly whether a magnet has a net moment or is an antiferromagnet in 82 of 96, made strong magnets' net moments 14% too large on average, and gave moments to 13 of 22 that have no magnetic order. Its competing phases and elements may have used any of our builds. Put on one zero, their energies agreed within 0.13 meV per atom in nine of ten, but about one magnetic run in fifty ended in another state."}, "notes": ["The moments are spins alone, and a site's is that within a sphere whose radius is about 0.4 of its atom's shortest bond.", "The values with spin–orbit coupling rest on a further run, with no atom moved and the spins started along c. All the others leave it out.", "The polarisation is averaged over about 0.1 eV.", "Moments that are too large can reverse the polarisation's sign, as they do in iron.", "In our tests r²SCAN made most magnetic metals' net moments too large, a few by over half. A weak moment can be several times too large, and even a large one may not be real."], "caution": "Some of these results are doubtful; see the notes after them.", "values": {"magnetic_order": "ferromagnetic", "kind_of_order_is_decided_in_this_method": true, "net_moment_μB_per_formula_unit": 5.11, "magnetisation_T": 1.11, "site_moments_μB": {"Mn": 3.62, "Co": 1.51, "Pt": 0.22, "Ga": -0.07}, "spin_polarisation_at_fermi_level_percent": 45, "with_spin_orbit": {"sizes_of_spin_moments_μB": {"Mn": 3.61, "Co": 1.52, "Pt": 0.22}, "net_spin_moment_μB_per_formula_unit": 5.13}, "without_it_on_the_same_k_points": {"sizes_of_spin_moments_μB": {"Mn": 3.62, "Co": 1.51, "Pt": 0.22}, "net_spin_moment_μB_per_formula_unit": 5.13}, "list_of_orders": [{"order": "parallel spins", "energy_meV_per_magnetic_atom": 0}, {"order": "spins opposed in 1/4 of the Co–Mn pairs at 2.59 Å, none of the Mn–Mn pairs at 4.23 Å and half of the Co–Co pairs at 4.23 Å", "energy_meV_per_magnetic_atom": 72}, {"order": "spins opposed in 1/4 of the Co–Mn pairs at 2.59 Å, half of the Mn–Mn pairs at 4.23 Å and none of the Co–Co pairs at 4.23 Å", "energy_meV_per_magnetic_atom": 109}, {"order": "Co opposed to Mn (spins opposed in all of the Co–Mn pairs at 2.59 Å, none of the Mn–Mn pairs at 4.23 Å and none of the Co–Co pairs at 4.23 Å)", "energy_meV_per_magnetic_atom": 322}]}, "structure": {"cell": {"a": 5.98}, "sites": [["Mn", "4a", 0, 0, 0], ["Co", "4c", 0.25, 0.25, 0.25], ["Pt", "4d", 0.75, 0.75, 0.75], ["Ga", "4b", 0.5, 0.5, 0.5]], "relaxed_in": "r²SCAN", "starting_structure": "a calculated one from the Open Quantum Materials Database"}, "ground_state": {"method": "r²SCAN", "program": "dft", "energy_above_hull_meV_per_atom": 0}, "notes_on_the_results": {"notes": ["By their coarse meshes of k-points, the list's energies can be several meV off.", "This is the lowest state found from nine collinear starts. The list's distances and energies, per Mn or Co atom, are from rougher runs with fewer k-points, on the structure relaxed from parallel spins. With the two compared states relaxed and with the full k-points, the best other state of short period (spins opposed in half of the Co–Mn pairs at 2.59 Å, 2/3 of Mn–Mn at 4.23 Å and 2/3 of Co–Co at 4.23 Å) lies 163 meV per Mn or Co atom higher. An order that turns over less often, as with two layers up and two down, or unevenly, as with one spin in four, lies closer to parallel spins, at +65 meV per Mn or Co atom with the full k-points, but isn't counted as the best other state. At least one more order whose period is longer than the shortest in its direction lies closer too, and isn't counted either. The list leaves out further states, from +133 up."]}}